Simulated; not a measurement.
{"formula": "C11H12F3NO2", "space_group": "P2_1", "property": "band gap", "method": {"name": "HSE06, without phonons or spin–orbit coupling, but for the values that name the coupling", "program": "dft", "known_error": "In our tests on crystals of molecules or rare-gas atoms, HSE06's gap was 2 to 4.6 eV narrower than our G₀W₀'s and 3.8 narrower than one measured band gap, though 0.3 above one edge of absorption."}, "notes": ["Coordinates of k are in the reciprocal axes of the conventional cell."], "structure": {"cell": {"a": 7.817, "b": 5.023, "c": 13.684, "beta": 98.95}, "sites": [["C", "2a", 0.0184, 0, 0.3243], ["C", "2a", 0.0308, 0.7065, 0.6177], ["C", "2a", 0.0767, 0.4584, 0.7696], ["C", "2a", 0.178, 0.8394, 0.3587], ["C", "2a", 0.169, 0.8718, 0.6537], ["C", "2a", 0.2141, 0.6245, 0.8061], ["C", "2a", 0.265, 0.1354, 0.0493], ["C", "2a", 0.2594, 0.8336, 0.7486], ["C", "2a", 0.2948, 0.1803, 0.1621], ["C", "2a", 0.3378, 0.9639, 0.3238], ["C", "2a", 0.5044, 0.8174, 0.3652], ["H", "2a", 0.0426, 0.2418, 0.4554], ["H", "2a", 0.0425, 0.294, 0.8143], ["H", "2a", 0.1635, 0.6359, 0.3303], ["H", "2a", 0.2039, 0.8291, 0.4394], ["H", "2a", 0.2036, 1.0339, 0.6082], ["H", "2a", 0.2854, 0.5911, 0.8794], ["H", "2a", 0.3059, 0.7784, 0.1829], ["H", "2a", 0.3488, 0.1725, 0.3464], ["H", "2a", 0.365, 0.9652, 0.7778], ["H", "2a", 0.3871, 0.4043, 0.6656], ["H", "2a", 0.4922, 0.608, 0.3435], ["H", "2a", 0.4778, 0.5093, 0.5092], ["O", "2a", 0.2971, 0.4101, 0.1927], ["O", "2a", 0.5367, 0.8243, 0.4704], ["N", "2a", 0.3185, 0.9604, 0.2163], ["F", "2a", 0.1214, 0.2609, 0.0076], ["F", "2a", 0.2497, 0.8773, 0.0245], ["F", "2a", 0.3987, 0.2358, 0.0102]], "relaxed_in": "r²SCAN+rVV10", "starting_structure": "a measured one from the Crystallography Open Database"}, "values": {"band_gap_eV": 5.19, "gap_type": "indirect", "valence_top_at": "zone-boundary point k = (0, 0.5, 0.5)", "conduction_bottom_at": "zone-boundary point k = (0.5, 0, 0)", "least_direct_gap_eV": 5.4, "least_direct_gap_at": "zone-boundary point k = (0, 0.5, 0.5)", "band_gap_with_spin_orbit_eV": 5.19}, "ground_state": {"method": "r²SCAN+rVV10", "program": "dft", "energy_above_hull_meV_per_atom": 241, "band_gap_eV": 4.33, "magnetic_order": "none"}, "notes_on_the_results": {"notes": ["Spin–orbit coupling doesn't change the gap in r²SCAN on this structure, and so is taken not to change HSE06's.", "The remaining notes are on the crystal's structure and ground state.", "Its volume ends 10% smaller than in the measured structure from which it began. The calculation leaves out thermal and zero-point expansion."]}, "run_times": {"this_property": ["HSE06 single point with band energies (58 atoms, 12 k-points, bands at 9 k-points): 69 s on 16 vCPUs (Intel Xeon).", "r²SCAN single point, 2 runs (58 atoms): 12 s (80 k-points) and 14 s (18 k-points) on 16 vCPUs.", "r²SCAN single point with band energies, 3 runs (58 atoms, 18 k-points): from 13 s (bands at 33 k-points) to 78 s (bands at 73 k-points) on 16 vCPUs, summing to 1.9 min.", "r²SCAN+SOC single point with band energies (58 atoms, 18 k-points, with a search for the band edges over many further k-points): 4.9 min on 16 vCPUs (Intel Xeon).", "Together these used 2.2 vCPU-hours.", "Of these, the runs added for a study of the band edges with spin–orbit coupling (methods run: r²SCAN, r²SCAN+SOC) used 1.9 vCPU-hours.", "A calculation may also rest on runs that weren't added for it."]}}